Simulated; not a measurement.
{"formula": "Na4LaY3Te8", "space_group": "R-3m", "property": "Bader charges", "method": {"name": "r²SCAN+rVV10, with Bader's analysis of the density", "program": "our DFT code", "known_error": "In our tests on over 100 crystals, our DFT code's and VASP's mean charges of an element differed by 0.01 e in the median, and by about 0.3 e at most, in perchlorates, where our DFT code's match a calculation with all the electrons."}, "notes": ["A Bader charge is not an oxidation state: in a salt it's usually smaller, and in an alloy it also counts how the atoms share the space.", "Our own script averages the atoms' charges, and gives any maximum of the density on a bond between two like atoms of a non-metal or metalloid to those atoms.", "The values leave out spin–orbit coupling.", "The remaining notes are on the crystal's structure and ground state.", "The gap in r²SCAN+rVV10 is typically 20 to 30% too narrow, by our tests.", "With spin–orbit coupling a gap in r²SCAN+rVV10 is usually too narrow, so it needn't be nearer the real one than the gap without."], "structure": {"cell": {"a": 8.905, "c": 22.299}, "sites": [["Na", "3a", 0, 0, 0], ["Na", "9e", 0.5, 0, 0], ["La", "3b", 0, 0, 0.5], ["Y", "9d", 0.5, 0, 0.5], ["Te", "6c", 0, 0, 0.2447], ["Te", "18h", 0.1617, 0.8383, 0.0869]], "relaxed_in": "r²SCAN+rVV10", "starting_structure": "a calculated one from the Alexandria database"}, "values": {"mean_charges_e": {"Na": 0.86, "La": 1.74, "Y": 1.88, "Te": -1.35}, "mean_basin_volumes_Å3": {"Na": 10.2, "La": 22.9, "Y": 16.6, "Te": 49.7}}, "ground_state": {"method": "r²SCAN+rVV10", "program": "our DFT code", "energy_above_hull_meV_per_atom": 5, "magnetic_order": "none"}, "run_times": {"this_property": ["Our DFT code, r²SCAN+rVV10 single point with Bader charges (16 atoms, 108 k-points): 16 s on 16 vCPUs (Intel Xeon)."]}}